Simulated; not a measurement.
{"formula": "SrCu6Ga6", "space_group": "Immm", "property": "optical response and colour of a metal", "method": {"name": "r²SCAN", "program": "dft", "known_error": "In our tests on 21 metals, its reflectance near 633 nm missed the measured one by 4 percentage points in the median, but by 19 to 28 in copper, TiN and AuAl₂, and in an earlier test by 38 in VN."}, "notes": ["The spectrum is that of independent particles, without local fields or spin–orbit coupling. The free electrons' damping isn't calculated, but taken as 0.1 eV. The transitions between bands are smeared by 0.1 eV, and their lifetimes, which would smooth peaks and dips, are left out.", "A reflectance is a flat surface's at normal incidence, and the colour is that of its mirror reflection in daylight. They and ε are means over polarisations. The film is free-standing and has that mean ε, and the sunlight is AM1.5G. The sphere is far smaller than the wavelength, and a value for a range is a mean over photon energy.", "r²SCAN puts the filled d bands of Cu too high, so any transitions from them begin too low, in a true metal by some tenths of an eV.", "The lowest plasmon is taken as the first energy at which ε₁ rises through zero with an ε₂ under 2, or under 5 if that zero is sharp. The strongest peak of energy loss can lie far higher. Over 8 eV ε₁ often grazes zero, so the plasmon can be many eV wide, and another zero could have counted. Its energy hasn't been tested against measurement."], "values": {"unscreened_plasma_energy_of_free_electrons_eV": 5.17, "least_unscreened_plasma_energy_over_polarisations_eV": 4.57, "polarisation_of_plasmon_and_onset": "along a", "lowest_plasmon_eV": 13.99, "interband_onset_eV": null, "reflectance_percent": {"450 nm": 65, "550 nm": 67, "633 nm": 67, "650 nm": 67}, "permittivity_at_633_nm": {"ε1": -11, "ε2": 28}, "interband_ε2": {"0.5 eV": 69, "0.75 eV": 58, "1 eV": 54, "1.25 eV": 42, "1.5 eV": 35, "2 eV": 27, "3 eV": 13, "5 eV": 7.3}, "plasmonic_quality_−ε1/ε2_at_633_nm": 0.4, "colour_CIELAB": {"L*": 86, "a*": -1, "b*": 2, "C*": 2}, "sunlight_absorbed_by_an_opaque_piece_percent": 31, "daylight_through_a_10_nm_film_percent": 16, "width_of_hyperbolic_range_eV": 0.0, "absorption_of_a_small_sphere_in_water_um2_per_um3": {"400 to 700 nm": 13, "700 to 1350 nm": 3.4}, "mean_interband_ε2_from_800_to_2500_nm": 50}, "structure": {"cell": {"a": 5.065, "b": 8.659, "c": 8.802}, "sites": [["Sr", "2a", 0, 0, 0], ["Cu", "4h", 0, 0.2603, 0.5], ["Cu", "8k", 0.25, 0.25, 0.25], ["Ga", "4g", 0, 0.3494, 0], ["Ga", "4i", 0, 0, 0.3517], ["Ga", "4j", 0.5, 0, 0.2088]], "relaxed_in": "r²SCAN", "starting_structure": "a calculated one from the Alexandria database"}, "ground_state": {"method": "r²SCAN", "program": "dft", "energy_above_hull_meV_per_atom": 42, "magnetic_order": "none"}, "notes_on_the_results": {"notes": ["The free electrons' plasma energy is 5.17 eV (6.0 along a, 4.9 along b and 4.6 along c). The plasmon is given for light polarised along a, where the crystal conducts best. With the transitions between bands, the lowest plasmon lies at 13.99 eV, where that polarisation's ε₁ rises through zero and ε₂, with the free electrons' part, is 0.70.", "For light polarised along a, the ε₂ of the transitions between bands is already over 1 at 0.3 eV, the lowest energy that is looked at, so no onset is given. A clear window, in which it stays under 1 just above the plasmon, is looked for only where the plasmon lies under 5 eV.", "At 633 nm, depending on the polarisation, it reflects 69% along a, 66% along b and 67% along c, a contrast of 3 points.", "The absorption of a small sphere of it in water has no strong, clear peak between 0.5 and 5 eV, but rises to 73 μm² per μm³ by 5 eV. The sphere's plasmon needs ε₁ near −3.5 and a small ε₂.", "From 0.73 eV to 0.89 eV, ε₁ is negative for one polarisation and positive for another. But to count as hyperbolic it has to be larger in size than ε₂ in both, and no such range is 0.05 eV wide. Within that stretch it comes nearest at 0.80 eV, where ε is −56 + 67i along a, −7.6 + 58i along b and 1.5 + 65i along c."]}, "run_times": {"this_property": ["r²SCAN single point with independent-particle optics (13 atoms, 320 k-points, 80-point k-mesh for the optics, 169 bands, k·p interpolation between the k-points): 2.0 min on 4 vCPUs (AMD EPYC)."]}}